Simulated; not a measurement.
{"formula": "Th2Zn17", "space_group": "R-3m", "property": "plasma frequency and Fermi velocity", "method": {"name": "r²SCAN", "program": "The DFT code and BoltzTraP2 26.3.1", "known_error": "In our tests on 28 metals, its plasma frequencies missed the measured ones by 13% in the median and were mostly too high, most of all in the magnets Fe and FeSn, at 1.7 and 2.6 times the measured."}, "notes": ["BoltzTraP2 interpolated the bands from 1572 irreducible k-points. The sums over the Fermi surface are at 300 K, without spin–orbit coupling. The plasma frequency is Drude's, unscreened. All electrons are taken to have one mean free path λ, which isn't calculated. Correlations that make electrons heavier are left out."], "values": {"plasma_frequency_eV": 3.82, "rms_fermi_velocity_1e5_m_per_s": 6.5, "resistivity_times_mean_free_path_1e-16_ohm_m2": 23.2, "lowest_plasma_frequency_eV": 3.71, "highest_plasma_frequency_eV": 4.03, "resistivity_times_mean_free_path_along_best_axis_1e-16_ohm_m2": 21.7, "resistivity_times_mean_free_path_along_worst_axis_1e-16_ohm_m2": 24.1}, "structure": {"cell": {"a": 8.959, "c": 13.078}, "sites": [["Th", "6c", 0, 0, 0.3377], ["Zn", "6c", 0, 0, 0.0983], ["Zn", "9d", 0.5, 0, 0.5], ["Zn", "18f", 0.2904, 0, 0], ["Zn", "18h", 0.1636, 0.8364, 0.487]], "relaxed_in": "r²SCAN", "starting_structure": "a calculated one from the Materials Project"}, "ground_state": {"method": "r²SCAN", "program": "dft", "energy_above_hull_meV_per_atom": 0, "magnetic_order": "none"}, "notes_on_the_results": {"notes": ["The plasma frequency is 3.71 eV in the ab plane and 4.03 along c, with a root mean square of 3.82. On their own k-mesh, these sums have 0.21 states per eV and atom at the Fermi level.", "The resistivity times λ is 24.1 × 10⁻¹⁶ Ω m² in the ab plane and 21.7 along c, with a harmonic mean of 23.2."]}, "run_times": {"this_property": ["r²SCAN single point with band energies, 9 runs (19 atoms, 175 k-points): from 10 s (bands at 44 k-points) to 2.6 min (bands at 1,572 k-points) on 16 vCPUs (AMD EPYC), summing to 7.6 min.", "BoltzTraP2, band interpolation and Boltzmann transport, 5 runs (19 atoms, 5 bands): from 4 s (44 irreducible k-points) to 23 s (1,572 irreducible k-points) on 4 vCPUs (AMD EPYC), summing to 49 s.", "Together these used 2.1 vCPU-hours."]}}